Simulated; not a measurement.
{"formula": "Hf3Pd2Si4", "space_group": "C2/m", "property": "Bader charges", "method": {"name": "r²SCAN, with Bader's analysis of the density", "program": "our DFT code", "known_error": "In our tests on over 100 crystals, our DFT code's and VASP's mean charges of an element differed by 0.01 e in the median, and by about 0.3 e at most, in perchlorates, where our DFT code's match a calculation with all the electrons."}, "notes": ["Sites are numbered by element in the order of the structure's list, and are given only where an element's atoms differ by 0.05 e or more.", "A Bader charge is not an oxidation state: in a salt it's usually smaller, and in an alloy it also counts how the atoms share the space.", "Our own script averages the atoms' charges, and gives any maximum of the density on a bond between two like atoms of a non-metal or metalloid to those atoms.", "Electrons between the atoms, as in an electride, count as an atom's unless the density has a maximum there.", "The values leave out spin–orbit coupling."], "values": {"mean_charges_e": {"Hf": 1.6, "Pd": -1.27, "Si": -0.57}, "charges_of_unlike_sites_e": {"Hf1": 1.64, "Hf2": 1.58, "Si1": -0.37, "Si2": -0.77}, "mean_basin_volumes_Å3": {"Hf": 14.0, "Pd": 19.1, "Si": 16.4}}, "structure": {"cell": {"a": 10.049, "b": 3.968, "c": 7.828, "beta": 110.95}, "sites": [["Hf", "2a", 0, 0, 0], ["Hf", "4i", 0.3734, 0, 0.3031], ["Pd", "4i", 0.3318, 0, 0.6719], ["Si", "4i", 0.0823, 0, 0.4194], ["Si", "4i", 0.2785, 0, 0.9379]], "relaxed_in": "r²SCAN", "starting_structure": "a calculated one from the Alexandria database"}, "ground_state": {"method": "r²SCAN", "program": "our DFT code", "energy_above_hull_meV_per_atom": 91, "magnetic_order": "none"}, "run_times": {"this_property": ["Our DFT code, r²SCAN single point with Bader charges (9 atoms, 750 k-points): 15 s on 16 vCPUs (AMD EPYC)."]}}